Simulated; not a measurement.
{"formula": "TbSb", "space_group": "Fm-3m", "property": "Mössbauer parameters", "of": {"nucleus": "121Sb"}, "method": {"name": "r²SCAN+rVV10", "program": "our DFT code", "known_error": "In our tests its isomer shifts missed 16 measured ones by 0.5 mm/s on average, and its quadrupole couplings missed 83 measured ones of various elements, three of them Sb's, by 10% in the median."}, "notes": ["The parameters are for atoms at rest. Velocities are for the γ ray of 37.13 keV.", "The isomer shift is against InSb, from the density at the nucleus by a straight line that is fitted to the measured shifts of 16 sites. In our tests that line put InSb itself at +0.47 mm/s, and not at zero. How well it ranks similar crystals hasn't been tested. Any hyperfine field from the 4f moments of Tb is left out.", "The values leave out spin–orbit coupling.", "The remaining notes are on the crystal's structure and ground state.", "Tb is calculated as trivalent, with its 4f electrons held in the core, so their moment and levels are left out. Its PAW file is pslibrary's, regenerated with an added f projector that was set by agreement with VASP.", "The ground state's values with spin–orbit coupling are our DFT code's without it, plus the changes that VASP finds in r²SCAN, since our DFT code can't add it with our PAW files that hold 4f electrons in the core."], "values": {"sites": {"Sb": {"isomer_shift_mm_per_s": 1.41, "quadrupole_coupling_mm_per_s": 0}}}, "structure": {"cell": {"a": 6.185}, "sites": [["Tb", "4a", 0, 0, 0], ["Sb", "4b", 0.5, 0.5, 0.5]], "relaxed_in": "r²SCAN+rVV10", "starting_structure": "a measured one from the Crystallography Open Database"}, "ground_state": {"method": "r²SCAN+rVV10", "program": "our DFT code", "energy_above_hull_meV_per_atom": 0, "magnetic_order_without_4f_moments": "none"}, "notes_on_the_results": {"notes": ["By Löwdin's projections, Sb's valence shell holds 1.53 s and 3.95 p electrons. These counts move charge from anions to cations, so they compare only between sites with like neighbours, and to about 0.03 electron. In a few test crystals an s electron was worth about −19 mm/s of shift, and a p electron +1."]}, "run_times": {"this_property": ["Our DFT code, r²SCAN+rVV10 single point with electric field gradients, 2 runs (2 atoms): 7 s (19×19×19 k-mesh) and 11 s (26×26×26 k-mesh) on 4 vCPUs (AMD EPYC).", "Our DFT code, r²SCAN+rVV10 single point (2 atoms, 15×15×15 k-mesh): 8 s on 4 vCPUs (AMD EPYC).", "Together these used 1.7 vCPU-minutes."]}}